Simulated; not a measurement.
{"reaction": "[ZnMeI]2 → 2 ZnMeI", "what": "Splitting the dimer of iodo(methyl)zinc, in the gas", "ligands": {"Me": "methyl"}, "about": "Each species is calculated as one uncharged molecule in vacuum, in its lowest form found, whatever its form in a real solid, liquid or vapour. Molecules are chosen to fill series, and some have never been made.", "series": ["Splitting the dimer of ZnIZ, in the gas", "Splitting the dimer of ZnMeZ, in the gas"], "method": {"program": "The DFT code, in Gaussian basis sets, with all electrons and scalar relativity (X2C).", "structures": "Shapes, conformers and spins were searched with the learned potential OrbMol-v2. The lowest few of each spin were then relaxed in PBE0-D3(BJ), which also gave the harmonic vibrations. That used x2c-TZVPPall on C and H, and the energies' basis on other atoms.", "energies": "Single points on those structures, each with a search for lower electronic states, in x2c-TZVPPall (quadruple zeta from K on) with added diffuse functions, and with no counterpoise correction. Open shells are unrestricted, and so is a singlet where that lowers it. Each species has the spin that is lowest in ωB97M-V, which is the main method. ωB97M(2) is a double hybrid.", "CCSD(T)": "On restricted Hartree–Fock orbitals, in x2c-TZVPPall, plus MP2's change on going to x2c-QZVPPall with added diffuse functions. Hf to Hg instead have cc-pwCVTZ-PP and cc-pwCVQZ-PP, with core potentials. The valence is correlated, with any shells just under it, and the rest is frozen. It isn't extrapolated to a complete basis.", "thermal_terms": "An ideal gas at 1 bar, of rigid rotors with PBE0-D3(BJ)'s unscaled harmonic vibrations. The entropy of modes under about 100 cm⁻¹ is damped by Grimme's formula. Only one conformer counts, so entropies and free energies of floppy molecules are rough. All the methods share these terms, and the spin–orbit shift.", "charges_and_bond_orders": "Intrinsic charges and spin populations come from the DFT code's own form of intrinsic atomic orbitals, and bond orders are Wiberg–Mayer indices in similar orbitals.", "spin_orbit_coupling": "Its shift is that of self-consistent two-component PBE0, in a triple-zeta basis with spin–orbit core potentials on heavy atoms. A light degenerate radical has its first-order lowering instead, and a free F, Cl or Br atom has its hydride's shift plus that lowering (an atom's from the DFT code's built-in PBE atom)."}, "check_against_measurements": "This reaction counts as unchecked, as the check had too few cases like it. On 20 measured enthalpies of splitting dimers (halides of Li, Na, K, Al, Ga, In, Sn and Fe, and Al2Me6), ωB97M-V is off by a mean of 5 kJ/mol (3.1%), and passes the marks that were set beforehand.", "check_of_the_search": "Of 139 random reactions that were searched again, with 2.5 times the effort and other random starts, 0 of 263 species and 2 of 32 saddles came out over 4 kJ/mol lower. The largest fall in a barrier was 41 kJ/mol (13%). The reaction enthalpies moved by a mean of 0.1 kJ/mol (0.04%). That leaves out 1 whose repeat hadn't ended.", "products_less_reactants": {"enthalpy_at_298_K_kJ_per_mol": {"ωB97M-V": 51.5, "PBE0-D3(BJ)": 58.6, "r²SCAN-D4": 55.5, "ωB97M(2)": 50.8, "CCSD(T)": 51.4}, "agreement": "The 5 values agree on its sign. They span 8 kJ/mol, or 15% of ωB97M-V's.", "its_parts_kJ_per_mol": {"ωB97M-V electronic energy": 55.8, "spin–orbit shift": 0.0, "PBE0-D3(BJ) zero-point energy": -0.4, "heating to 298 K": -3.9}, "PBE0-D3(BJ)_entropy_at_298_K_J_per_mol_K": 128, "ωB97M-V_Gibbs_energy_at_1_bar_kJ_per_mol": {"298 K": 13, "500 K": -17, "700 K": -47}, "D3(BJ)_dispersion's_part_of_PBE0's_value_kJ_per_mol": 16.7}, "ceilings_on_the_rate": {"method": "A rough ceiling, as no path was searched: the equilibrium constant, times the rate at which the two products would rejoin if every collision of hard spheres 5 Å across did so, and at most kT/h. A barrier to rejoining, a change of spin or the need to line up makes the real rate lower, perhaps by powers of ten. It's the forward rate alone, in the high-pressure limit, so a small molecule at a reactor's pressure can be far slower, and a surface far faster. The rates aren't checked against measurements, and an error of 10 kJ/mol changes one 8-fold at 300 °C. The methods share their entropies, whose error can be tenfold too, and isn't in the spread.", "200 °C": {"log10_of_the_rate_per_s": {"ωB97M-V": 10.7, "PBE0-D3(BJ)": 9.9, "r²SCAN-D4": 10.3, "ωB97M(2)": 10.8, "CCSD(T)": 10.7}, "spread_across_methods_in_powers_of_ten": 0.9, "in_ωB97M-V": {"set_by": "the products' parting", "ΔH_kJ_per_mol": 48, "log10_of_the_prefactor_of_exp(−ΔH/RT)_per_s": 16.0}}, "300 °C": {"log10_of_the_rate_per_s": {"ωB97M-V": 11.8, "PBE0-D3(BJ)": 11.1, "r²SCAN-D4": 11.4, "ωB97M(2)": 11.9, "CCSD(T)": 11.8}, "spread_across_methods_in_powers_of_ten": 0.7, "in_ωB97M-V": {"set_by": "the products' parting", "ΔH_kJ_per_mol": 47, "log10_of_the_prefactor_of_exp(−ΔH/RT)_per_s": 16.0}}, "400 °C": {"log10_of_the_rate_per_s": {"ωB97M-V": 12.6, "PBE0-D3(BJ)": 12.0, "r²SCAN-D4": 12.2, "ωB97M(2)": 12.6, "CCSD(T)": 12.6}, "spread_across_methods_in_powers_of_ten": 0.6, "in_ωB97M-V": {"set_by": "the products' parting", "ΔH_kJ_per_mol": 45, "log10_of_the_prefactor_of_exp(−ΔH/RT)_per_s": 16.0}}}, "species": [{"species": "[ZnMeI]2", "name": "iodo(methyl)zinc dimer", "formula": "C2H6I2Zn2", "spin": "singlet", "starts_relaxed": {"by the learned potential": 64, "by DFT, until clearly higher": 2}, "in_PBE0-D3(BJ)": {"bonds_to_the_centre": [{"ligand": "Me", "count": 2, "distances_Å": {"Zn–C": 1.941}, "bond_order": 0.63, "relaxed_force_constant_N_per_m": 219, "ligand's_intrinsic_charge_e": -0.53}, {"ligand": "I", "count": 2, "binds": "bridging", "distances_Å": {"Zn–I": [2.644, 2.646]}, "sum_of_those_bonds'_orders": 0.53, "ligand's_intrinsic_charge_e": -0.65}], "angles_degrees": {"C–Zn–I": [131, 132], "I–Zn–I": [97]}, "distance_between_the_centres_Å": 3.503, "bond_order_between_the_centres": 0.0, "centre's_charge_e": {"intrinsic": 1.19, "Bader": 0.83}, "dipole_moment_D": 0.01, "highest_filled_level_eV": -7.29, "orbital_gap_eV": 6.37, "zero_point_energy_kJ_per_mol": 190.5, "entropy_at_298_K_J_per_mol_K": 489, "strongest_harmonic_infrared_bands_[cm⁻¹,km/mol]": [[168, 41], [560, 54], [687, 37], [714, 82], [3053, 35]], "atoms_Å": "Zn 0.000 0.000 0.000; C -0.980 -0.991 1.350; H -1.171 -2.009 1.008; H -0.392 -1.042 2.268; H -1.930 -0.505 1.572; I -0.169 2.514 -0.807; Zn 1.834 1.803 -2.379; C 2.887 2.801 -3.668; H 2.404 3.746 -3.915; H 3.874 3.011 -3.251; H 3.018 2.218 -4.580; I 1.970 -0.727 -1.610"}}, {"species": "ZnMeI", "name": "iodo(methyl)zinc", "formula": "CH3IZn", "spin": "singlet", "starts_relaxed": {"by the learned potential": 24, "by DFT, until clearly higher": 3}, "in_PBE0-D3(BJ)": {"bonds_to_the_centre": [{"ligand": "Me", "count": 1, "distances_Å": {"Zn–C": 1.92}, "bond_order": 0.62, "relaxed_force_constant_N_per_m": 233, "ligand's_intrinsic_charge_e": -0.51}, {"ligand": "I", "count": 1, "distances_Å": {"Zn–I": 2.415}, "bond_order": 0.51, "relaxed_force_constant_N_per_m": 171, "ligand's_intrinsic_charge_e": -0.64}], "angles_degrees": {"C–Zn–I": [180]}, "centre's_charge_e": {"intrinsic": 1.16, "Bader": 0.8}, "dipole_moment_D": 2.11, "highest_filled_level_eV": -7.55, "orbital_gap_eV": 6.71, "zero_point_energy_kJ_per_mol": 95.1, "entropy_at_298_K_J_per_mol_K": 308, "strongest_harmonic_infrared_bands_[cm⁻¹,km/mol]": [[240, 14], [586, 26], [706, 46], [3055, 10], [3148, 9]], "atoms_Å": "Zn 0.000 0.000 0.000; C 1.892 0.029 0.323; H 2.108 -0.280 1.346; H 2.402 -0.652 -0.361; H 2.284 1.035 0.171; I -2.379 -0.033 -0.413"}}], "notes_on_the_results": {"remarks": ["The dimer is bridged by 2 I."]}, "run_times": ["search over shapes, conformers and spins, with the learned potential OrbMol-v2, 2 runs (6 to 12 atoms): 17 to 106 s each on 4 vCPUs (AMD EPYC).", "PBE0-D3(BJ) relaxations and vibrations, in the DFT code (12 atoms): 410 s on 8 vCPUs (AMD EPYC).", "single points in four functionals, with PBE0's charges and bond orders, in the DFT code (12 atoms): 163 s on 8 vCPUs (AMD EPYC).", "PBE0-D3(BJ) relaxations and vibrations, in the DFT code (6 atoms): 208 s on 4 vCPUs (AMD EPYC).", "single points in four functionals, with PBE0's charges and bond orders, in the DFT code (6 atoms): 77 s on 4 vCPUs (AMD EPYC).", "PBE0 single points without and with spin–orbit coupling, in the DFT code (12 atoms): 16 s on 8 vCPUs (AMD EPYC).", "CCSD(T) in a triple-zeta basis, and MP2 in a quadruple-zeta one, in the DFT code (12 atoms): 617 s on 16 vCPUs (AMD EPYC).", "PBE0 single points without and with spin–orbit coupling, in the DFT code (6 atoms): 10 s on 4 vCPUs (AMD EPYC).", "CCSD(T) in a triple-zeta basis, and MP2 in a quadruple-zeta one, in the DFT code (6 atoms): 34 s on 8 vCPUs (AMD EPYC)."]}